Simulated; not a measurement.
{"formula": "NiCo3O8", "space_group": "C2/m", "property": "electric field gradients and quadrupole couplings", "method": {"name": "r²SCAN+U (U = 2.4 eV on Ni and 2.3 eV on Co)", "program": "our DFT code", "known_error": "In our tests on 74 crystals, none a known magnet or with a U, 83 quadrupole couplings lay typically 10% from the measured ones, but small ones can be far off, and in four salts with nearly degenerate d orbitals Fe's Mössbauer splittings were mostly 1.6 to 3 times too large."}, "notes": ["The gradients are for atoms at rest. Vzz is the tensor's principal value of largest size. A coupling is the size of eQVzz/h, for the isotope's tabulated quadrupole moment Q (Stone, IAEA, INDC(NDS)-0833, 2021). A site's number counts its element's sites in the structure's order.", "The gradient at Ni is less sure than the known error says. In our repeats of gradients over 0.3 × 10²¹ V/m² that passed our other checks, our DFT code's and VASP's sizes differed by over a quarter at 17 of 48 sites of Ni and 12 of 44 of Ir, against 4% of all others.", "The gradients are those of the magnetic state, whose order, uneven filling of the orbitals or slight distortion can give a site a gradient or an asymmetry that the structure's symmetry forbids. Where it makes a site's atoms differ, the largest is given. An NQR line leaves out the hyperfine field of that order, which would split it.", "The remaining notes are on the crystal's structure and ground state.", "In our tests on oxides, the gap in r²SCAN with a U missed measured ones by 0.5 eV on average, and was about as often too wide as too narrow.", "r²SCAN+U can choose the wrong magnetic order, or give one to a crystal that really has none.", "With a U, an order of the d orbitals can distort a crystal far more than it really does."], "caution": "Some of these results are doubtful; see the notes after them.", "values": {"sites": {"Ni": {"Vzz_1e21_V_per_m2": -1.75, "asymmetry": 0.82, "isotope": "61Ni", "quadrupole_coupling_size_MHz": 6.85, "highest_NQR_line_MHz": 3.79}, "Co1": {"Vzz_1e21_V_per_m2": -17.0, "asymmetry": 0.12, "Vzz_axis": "towards a neighbouring O", "isotope": "59Co", "quadrupole_coupling_size_MHz": 172, "highest_NQR_line_MHz": 36.9}, "Co2": {"Vzz_1e21_V_per_m2": -17.7, "asymmetry": 0.2, "Vzz_axis": "towards a neighbouring O", "isotope": "59Co", "quadrupole_coupling_size_MHz": 180, "highest_NQR_line_MHz": 38.3}, "O1": {"Vzz_1e21_V_per_m2": -4.26, "asymmetry": 0.45, "isotope": "17O", "quadrupole_coupling_size_MHz": 2.64, "highest_NQR_line_MHz": 0.763}, "O2": {"Vzz_1e21_V_per_m2": -4.26, "asymmetry": 0.13, "isotope": "17O", "quadrupole_coupling_size_MHz": 2.64, "highest_NQR_line_MHz": 0.789}, "O3": {"Vzz_1e21_V_per_m2": -4.87, "asymmetry": 0.6, "isotope": "17O", "quadrupole_coupling_size_MHz": 3.02, "highest_NQR_line_MHz": 0.853}}}, "structure": {"cell": {"a": 9.715, "b": 5.495, "c": 5.506, "beta": 123.87}, "sites": [["Ni", "2a", 0, 0, 0], ["Co", "2c", 0, 0, 0.5], ["Co", "4e", 0.25, 0.25, 0], ["O", "4i", 0.2307, 0, 0.2088], ["O", "4i", 0.2339, 0, 0.7593], ["O", "8j", 0.0155, 0.2269, 0.7641]], "relaxed_in": "r²SCAN+U (U = 2.4 eV on Ni and 2.3 eV on Co)", "starting_structure": "a calculated one from the Materials Project"}, "ground_state": {"method": "r²SCAN+U", "program": "our DFT code", "energy_above_hull_meV_per_atom": 213, "magnetic_order": "antiferromagnetic"}, "notes_on_the_results": {"notes": ["By Löwdin's projections, Co1's d orbitals hold 7.07 electrons, and dxy + dx²−y² − (dxz + dyz)/2 − dz² is −0.60, with z along the axis of Vzz; Co2's d orbitals hold 7.08 electrons, and dxy + dx²−y² − (dxz + dyz)/2 − dz² is −0.60, with z along the axis of Vzz. These counts move charge from anions to cations, so they compare only between sites with like neighbours, and to about 0.03 electron. A positive imbalance makes Vzz more positive, but uneven p orbitals, which aren't counted, often outweigh it.", "Where the asymmetry is near 1, Vzz's sign and axis say little.", "The remaining notes are on the crystal's structure and ground state.", "The crystal's relaxation began in space group R-3m with 12 atoms in the primitive cell, and didn't keep that symmetry.", "Another structure of this formula, one from the Materials Project in space group R-3m, lies 37 meV per atom below the crystal.", "The electrons with a U may settle in several states, and this is the lowest that a search found in this cell."]}, "run_times": {"this_property": ["Our DFT code, r²SCAN+U single point with electric field gradients (24 atoms, 200 k-points, spin-polarised): 2.5 min on 16 vCPUs (Intel Xeon).", "Our DFT code, r²SCAN+U single point (24 atoms, 200 k-points, spin-polarised): 3.0 min on 16 vCPUs (Intel Xeon).", "Together these used 89 vCPU-minutes."]}}